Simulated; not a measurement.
{"formula": "Y2Au3InAl4", "space_group": "P-4m2", "property": "orbital make-up of the electronic states", "method": {"name": "r²SCAN, with Löwdin's projections of the states", "program": "our DFT code", "known_error": "In our tests on 61 crystals, our DFT code and VASP agreed within 0.05 eV on a centre and 1 point on a share nine times in ten, but another choice of orbitals often changes a share by 10 to 60% of itself, and typically moves a centre by 0.1 eV, or by 0.3 for an early metal's d and 0.7 for a metal's p."}, "notes": ["Our DFT code projects the states on free atoms' orbitals, made orthogonal by Löwdin's method, and our own script averages over energy, so counts and shares are approximate.", "A shell's centre is the mean energy of the middle 80% of its filled states, over all its element's atoms, and its marks are the means around their 10% and 90% points. Its count includes its share of the bonds, so a formally empty shell has one too.", "Energies are from the Fermi level, and states are counted down to −12 eV, or −17 for Y 4d, In 5s, In 5p and Al 3p. A shell may have gaps between its marks, so its centre is a mean and needn't be a level. Weight in a distant band can pull a mark far out, and the centre too.", "Densities of states are of both spins, and are converged to about 5%, except beside narrow peaks and in dips. Those at the Fermi level are averaged over about 0.1 eV, so beside a steep edge they take in its tail.", "The rest of the states lies in shells that aren't named, such as most elements' outer s, or in no orbital, as between the atoms. Most metals' empty p shells aren't projected on, so their neighbours' counts and shares take in part of that weight.", "The d shell of Y is wide enough to take in part of the neighbours' states, so its weight in the filled states and at the Fermi level can be too high.", "These states are calculated without spin–orbit coupling, which would split Au 5d and In 5p."], "structure": {"cell": {"a": 4.27, "c": 10.965}, "sites": [["Y", "2g", 0, 0.5, 0.2573], ["Au", "1a", 0, 0, 0], ["Au", "2g", 0, 0.5, 0.6299], ["In", "1b", 0.5, 0.5, 0], ["Al", "1c", 0.5, 0.5, 0.5], ["Al", "1d", 0, 0, 0.5], ["Al", "2g", 0, 0.5, 0.8514]], "relaxed_in": "r²SCAN", "starting_structure": "a calculated one from the Alexandria database"}, "values": {"filled_shells": {"Y 4d": {"electrons_per_atom": 2.1, "centre_eV": -2.21, "lower_mark_eV": -6.6, "upper_mark_eV": -0.3}, "Au 5d": {"electrons_per_atom": 9.5, "centre_eV": -5.71, "lower_mark_eV": -6.7, "upper_mark_eV": -4.3}, "In 5s": {"electrons_per_atom": 1.0, "centre_eV": -6.77, "lower_mark_eV": -9.5, "upper_mark_eV": -2.3}, "In 5p": {"electrons_per_atom": 2.4, "centre_eV": -3.75, "lower_mark_eV": -7.7, "upper_mark_eV": -0.9}, "Al 3p": {"electrons_per_atom": 2.4, "centre_eV": -3.39, "lower_mark_eV": -7.5, "upper_mark_eV": -0.6}}, "states_at_the_fermi_level_per_eV_per_atom": 0.31, "mean_states_per_eV_per_atom_in_ranges_from_the_fermi_level": {"−1.5 to 0 eV": 0.46, "−0.3 to 0 eV": 0.36, "0 to 0.3 eV": 0.29, "0 to 1.5 eV": 0.26}, "shares_at_the_fermi_level_percent": {"Y 4d": 39, "Al 3p": 31, "Au 5d": 7, "In 5p": 6, "In 5s": 1, "the rest": 16}, "states_at_the_fermi_level_per_eV_per_atom_of_its_element": {"Y 4d": 0.61, "Au 5d": 0.071, "In 5s": 0.031, "In 5p": 0.19, "Al 3p": 0.25}}, "ground_state": {"method": "r²SCAN", "program": "our DFT code", "energy_above_hull_meV_per_atom": 21, "magnetic_order": "none"}, "notes_on_the_results": {"notes": ["Within 1.5 eV of the Fermi level the density of states, per eV and atom and averaged over about 0.1 eV, is highest (0.53) at −1.40 eV. It stays above half of that from −2.93 to +0.72 eV, which reaches beyond those 1.5 eV. Within 1.5 eV of the Fermi level it is lowest (0.17) at the upper end of that range."]}, "run_times": {"this_property": ["Our DFT code, r²SCAN single point with density of states (10 atoms, 256 k-points, 1,350-point k-mesh for the density of states): 21 s on 16 vCPUs (AMD EPYC)."]}}